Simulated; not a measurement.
{"formula": "ZrFe2", "space_group": "Fd-3m", "property": "a calculation that gave no result", "of": "relaxed structure and ground state", "method": {"name": "AM05", "program": "VASP 6.6.1", "in_general": "The crystal is relaxed with density functional theory in VASP, a plane-wave PAW code, using AM05, a GGA functional, with spin. DFT starts from a learned potential's guess (PET-MAD or PET-OMat) where that lies near the starting structure, and from the starting structure too where the guess goes far. A few collinear magnetic orders are tried wherever a moment survives, and the relaxation keeps the starting symmetry unless such an order lowers it. All this is at 0 K, for perfectly ordered crystals, without zero-point energy, spin–orbit coupling, a Hubbard U or long-range dispersion forces. VASP gives the energies, forces and stresses, and our own optimiser moves the atoms and the cell, with the stress corrected for the finite cutoff."}, "notes": ["Its times may leave out other runs that it had begun."], "structure": {"relaxed_in": null, "starting_structure": "a measured one from the Crystallography Open Database", "before_relaxation": {"space_group": "Fd-3m", "origin_choice": 2, "cell": {"a": 7.087}, "sites": [["Zr", "8a", 0.125, 0.125, 0.125], ["Fe", "16d", 0.5, 0.5, 0.5]]}}, "notes_on_the_results": {"notes": ["The electrons did not reach self-consistency."]}, "run_times": {"this_calculation": ["VASP, AM05 single point (6 atoms, 4×4×4 k-mesh, spin-polarised, light settings): 28 s on 16 vCPUs (AMD EPYC).", "The learned potential PET-OMat, finite-difference Hessian to precondition DFT's relaxation (6 atoms): 7 s on 4 vCPUs (Intel Xeon).", "VASP, AM05 relaxation, with its SCF unconverged, 2 runs (6 atoms, 6×6×6 k-mesh, spin-polarised): 13 to 20 min each on 16 vCPUs.", "VASP, check of an input that wasn't run, unfinished: 1 s on 16 vCPUs (Intel Xeon).", "Together these used 9.0 vCPU-hours."]}}